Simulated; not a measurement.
{"formula": "V2Si2O7", "space_group": "Fd-3m", "property": "orbital make-up of the electronic states", "method": {"name": "r²SCAN+U (U = 1 eV on V), with Löwdin's projections of the states", "program": "our DFT code", "known_error": "In our tests on eleven compounds of Cr to Ni, VASP's U, which acts on other orbitals than our DFT code's, gave the d states 1 to 9 points more of the valence edge, in one made the lowest empty state another band's, and moved the d states' centre up by up to 0.4 eV and the anion's p down by up to 0.6 in the five where those were compared, while another choice of orbitals often changes a share by 10 to 60% of itself."}, "notes": ["Our DFT code projects the states on free atoms' orbitals, made orthogonal by Löwdin's method, and our own script averages over energy, so counts and shares are approximate.", "A shell's centre is the mean energy of the middle 80% of its filled states, over all its element's atoms, and its marks are the means around their 10% and 90% points. Its count includes its share of the bonds, so a formally empty shell has one too.", "What a shell has below the lowest energy that is counted, as in the 2s bands of N, O and F, is left out, so its count can be short.", "Energies are from the valence-band top, and states are counted down to −12 eV. A shell may have gaps between its marks, so its centre is a mean and needn't be a level. Weight in a distant band can pull a mark far out, and the centre too.", "The U lowers the filled states of the shell that it acts on and raises the empty ones, so these figures depend on its size.", "The shares of the highest filled and the lowest empty state are means over any states that are degenerate with them. Those within 0.3 eV can differ, since a flatter band nearby can outweigh that state.", "The rest of the states lies in shells that aren't named, such as most elements' outer s, or in no orbital, as between the atoms. Most metals' empty p shells aren't projected on, so their neighbours' counts and shares take in part of that weight.", "The remaining notes are on the crystal's structure and ground state.", "In our tests on oxides, the gap in r²SCAN with a U missed measured ones by 0.5 eV on average, and was about as often too wide as too narrow.", "r²SCAN+U can choose the wrong magnetic order, or give one to a crystal that really has none."], "caution": "The crystal's structure or ground state is in some doubt; see the notes after the results.", "values": {"filled_shells": {"V 3d": {"electrons_per_atom": 3.1, "centre_eV": -2.14, "lower_mark_eV": -5.8, "upper_mark_eV": -0.3}, "Si 3p": {"electrons_per_atom": 0.9, "centre_eV": -6.7, "lower_mark_eV": -9.1, "upper_mark_eV": -3.5}, "O 2p": {"electrons_per_atom": 5.1, "centre_eV": -4.48, "lower_mark_eV": -7.8, "upper_mark_eV": -2.1}}, "shares_within_0.3_eV_of_the_valence_band_top_percent": {"V 3d": 67, "O 2p": 32, "the rest": 1}, "shares_within_0.3_eV_of_the_conduction_band_bottom_percent": {"V 3d": 83, "O 2p": 11, "Si 3p": 1, "the rest": 5}, "shares_of_the_highest_filled_state_percent": {"V 3d": 60, "O 2p": 38, "the rest": 1}, "shares_of_the_lowest_empty_state_percent": {"V 3d": 83, "O 2p": 8, "Si 3p": 2, "the rest": 7}, "other_spins_edge_below_the_valence_band_top_eV": 1.28, "other_spins_edge_above_the_conduction_band_bottom_eV": 1.09, "top_and_bottom_have_opposite_spins": false}, "structure": {"origin_choice": 2, "cell": {"a": 9.124}, "sites": [["V", "16c", 0, 0, 0], ["Si", "16d", 0.5, 0.5, 0.5], ["O", "8a", 0.125, 0.125, 0.125], ["O", "48f", 0.4226, 0.125, 0.125]], "relaxed_in": "r²SCAN+U (U = 1 eV on V)", "starting_structure": "a calculated one from the Alexandria database"}, "ground_state": {"method": "r²SCAN+U", "program": "our DFT code", "energy_above_hull_meV_per_atom": 75, "magnetic_order": "ferromagnetic"}, "notes_on_the_results": {"notes": ["The remaining notes are on the crystal's structure and ground state.", "Another structure of this formula, one from the Materials Project in space group P-1, lies 30 meV per atom below the crystal.", "The electrons with a U may settle in several states, and this is the lowest that a search found in this cell."]}, "run_times": {"this_property": ["Our DFT code, r²SCAN+U single point with density of states (22 atoms, 5×5×5 k-mesh, 11×11×11 k-mesh for the density of states, spin-polarised): 25 s on 16 vCPUs (AMD EPYC)."]}}